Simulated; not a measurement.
{"formula": "BaPdSc2Se4", "space_group": "Cmcm", "property": "orbital make-up of the electronic states", "method": {"name": "r²SCAN, with Löwdin's projections of the states", "program": "our DFT code", "known_error": "In our tests on 61 crystals, our DFT code and VASP agreed within 0.05 eV on a centre and 1 point on a share nine times in ten, but another choice of orbitals often changes a share by 10 to 60% of itself, and typically moves a centre by 0.1 eV, or by 0.3 for an early metal's d and 0.7 for a metal's p."}, "notes": ["Our DFT code projects the states on free atoms' orbitals, made orthogonal by Löwdin's method, and our own script averages over energy, so counts and shares are approximate.", "A shell's centre is the mean energy of the middle 80% of its filled states, over all its element's atoms, and its marks are the means around their 10% and 90% points. Its count includes its share of the bonds, so a formally empty shell has one too.", "Energies are from the valence-band top, and states are counted down to −12 eV, or −17 for Ba 5p, Sc 3d and Se 4p. A shell may have gaps between its marks, so its centre is a mean and needn't be a level. Weight in a distant band can pull a mark far out, and the centre too.", "The shares of the highest filled and the lowest empty state are means over any states that are degenerate with them. Those within 0.3 eV can differ, since a flatter band nearby can outweigh that state.", "The rest of the states lies in shells that aren't named, such as most elements' outer s, or in no orbital, as between the atoms. Most metals' empty p shells aren't projected on, so their neighbours' counts and shares take in part of that weight.", "The empty d shell of Ba is projected on for the shares, and not for the counts.", "The d shells of Ba and Sc are wide enough to take in part of the neighbours' states, so their weight in the filled states can be too high.", "These states are calculated without spin–orbit coupling, which would split Ba 5p and Se 4p."], "structure": {"cell": {"a": 4.052, "b": 13.58, "c": 13.927}, "sites": [["Ba", "4c", 0, 0.1227, 0.25], ["Pd", "4c", 0, 0.8421, 0.25], ["Sc", "8f", 0, 0.369, 0.0737], ["Se", "4a", 0, 0, 0], ["Se", "4c", 0, 0.4496, 0.25], ["Se", "8f", 0, 0.2639, 0.6009]], "relaxed_in": "r²SCAN", "starting_structure": "a calculated one from the Alexandria database"}, "values": {"filled_shells": {"Ba 5p": {"electrons_per_atom": 6.0, "centre_eV": -13.37, "lower_mark_eV": -14.5, "upper_mark_eV": -12.5}, "Pd 4d": {"electrons_per_atom": 9.3, "centre_eV": -2.57, "lower_mark_eV": -4.7, "upper_mark_eV": -0.8}, "Sc 3d": {"electrons_per_atom": 1.7, "centre_eV": null, "lower_mark_eV": null, "upper_mark_eV": -1.0}, "Se 4p": {"electrons_per_atom": 4.9, "centre_eV": -3.47, "lower_mark_eV": -5.1, "upper_mark_eV": -1.3}}, "shares_within_0.3_eV_of_the_valence_band_top_percent": {"Se 4p": 42, "Pd 4d": 40, "Sc 3d": 12, "Ba 5d": 4, "the rest": 3}, "shares_within_0.3_eV_of_the_conduction_band_bottom_percent": {"Sc 3d": 77, "Se 4p": 8, "Ba 5d": 6, "Pd 4d": 4, "the rest": 5}, "shares_of_the_highest_filled_state_percent": {"Se 4p": 47, "Pd 4d": 36, "Sc 3d": 10, "Ba 5d": 6, "the rest": 1}, "shares_of_the_lowest_empty_state_percent": {"Sc 3d": 81, "Se 4p": 7, "Ba 5d": 2, "Pd 4d": 1, "the rest": 8}}, "ground_state": {"method": "r²SCAN", "program": "our DFT code", "energy_above_hull_meV_per_atom": 101, "magnetic_order": "none"}, "notes_on_the_results": {"notes": ["Part of Sc 3d lies far down, among the s bands, which pull its lower mark down to −8.4 eV, and can pull its centre too, which comes out at −3.07 eV, so neither is given as a value.", "The highest energy at which Ba 5p holds most of the states is −12.60 eV, and the next band begins 7.00 eV above that.", "The remaining notes are on the crystal's structure and ground state.", "At its size, the gap in r²SCAN is typically 20 to 40% too narrow, by our tests, and can be under half the real one."]}, "run_times": {"this_property": ["Our DFT code, r²SCAN single point with density of states, 2 runs (16 atoms, 192 k-points, 784-point k-mesh for the density of states): 68 to 72 s each on 16 vCPUs (AMD EPYC).", "Of these, the runs added for the analysis of the shells (methods run: r²SCAN) used 18 vCPU-minutes.", "Of these, the runs added for the analysis of the band edges (methods run: r²SCAN) used 19 vCPU-minutes.", "A calculation may also rest on runs that weren't added for it."]}}